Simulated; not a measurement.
{"formula": "ZnGeO3", "space_group": "R3c", "property": "effective masses", "method": {"name": "r²SCAN without spin–orbit coupling or phonons, as the bare bands' conductivity masses, averaged over each edge's carriers at 300 K", "program": "The DFT code and BoltzTraP2 26.3.1", "known_error": "In our tests against HSE06 with spin–orbit coupling, r²SCAN's mean masses were 8% off for the electrons of 12 semiconductors and 13% off for the holes of nine, which were mostly too light."}, "notes": ["A carrier's mass is the harmonic mean over directions.", "The distance to the next band is the least at one k-point, among the states within 0.1 eV of the edge.", "The remaining notes are on the crystal's structure and ground state.", "The gap of an oxide of Zn, Cd, In or tetravalent Sn in r²SCAN is often half the real one."], "structure": {"cell": {"a": 5.016, "c": 13.052}, "sites": [["Zn", "6a", 0, 0, 0], ["Ge", "6a", 0, 0, 0.2238], ["O", "18b", 0.0542, 0.345, 0.2967]], "relaxed_in": "r²SCAN", "starting_structure": "a calculated one from the Open Quantum Materials Database"}, "values": {"electron_mass_mₑ": 0.26, "electron_masses_by_direction_mₑ": {"in the ab plane": 0.27, "along c": 0.26}, "electron_density_of_states_mass_mₑ": 0.26, "effective_density_of_conduction_states_at_300_K_per_cm3": 3.3e+18, "conduction_bottom_at": "Γ", "distance_to_the_next_conduction_band_eV": 3.68, "hole_mass_mₑ": 3.0, "hole_masses_by_direction_mₑ": {"in the ab plane": 2.5, "along c": 4.5}, "hole_density_of_states_mass_mₑ": 6.2, "effective_density_of_valence_states_at_300_K_per_cm3": 3.9e+20, "valence_top_at": "Γ", "distance_to_the_next_valence_band_eV": 0.0}, "ground_state": {"method": "r²SCAN", "program": "dft", "energy_above_hull_meV_per_atom": 81, "magnetic_order": "none"}, "notes_on_the_results": {"notes": ["Two bands meet at the valence top.", "The remaining notes are on the crystal's structure and ground state.", "Another structure of this formula, one from the Materials Project in space group R-3, lies 65 meV per atom below the crystal."]}, "run_times": {"this_property": ["r²SCAN single point with band energies, 4 runs (10 atoms, 98 k-points): from 9 s (bands at 48 k-points) to 40 s (bands at 217 k-points) on 4 vCPUs, summing to 85 s.", "r²SCAN single point with band energies, 2 runs (10 atoms, 98 k-points, bands at 320 k-points): 9 to 10 s each on 16 vCPUs (AMD EPYC).", "BoltzTraP2, band interpolation and Boltzmann transport (10 atoms, 5 bands, 523 irreducible k-points): 34 s on 4 vCPUs (AMD EPYC).", "Together these used 13 vCPU-minutes."]}}